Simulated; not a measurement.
{"formula": "Ag2MnSiS4", "space_group": "I-42m", "property": "Bader charges", "method": {"name": "r²SCAN, with Bader's analysis of the density", "program": "our DFT code", "known_error": "In our tests on over 100 crystals, our DFT code's and VASP's mean charges of an element differed by 0.01 e in the median, and by about 0.3 e at most, in perchlorates, where our DFT code's match a calculation with all the electrons."}, "notes": ["A Bader charge is not an oxidation state: in a salt it's usually smaller, and in an alloy it also counts how the atoms share the space.", "Our own script averages the atoms' charges, and gives any maximum of the density on a bond between two like atoms of a non-metal or metalloid to those atoms.", "The remaining notes are on the crystal's structure and ground state.", "r²SCAN can choose the wrong magnetic order, or give one to a crystal that really has none."], "caution": "The crystal's structure or ground state is in some doubt; see the notes after the results.", "structure": {"cell": {"a": 5.419, "c": 11.663}, "sites": [["Ag", "4d", 0, 0.5, 0.25], ["Mn", "2a", 0, 0, 0], ["Si", "2b", 0, 0, 0.5], ["S", "8i", 0.2265, 0.2265, 0.3927]], "relaxed_in": "r²SCAN", "starting_structure": "a calculated one from the Alexandria database"}, "values": {"mean_charges_e": {"Ag": 0.44, "Mn": 1.25, "Si": 2.67, "S": -1.2}, "mean_basin_volumes_Å3": {"Ag": 21.8, "Mn": 14.5, "Si": 6.0, "S": 26.8}}, "ground_state": {"method": "r²SCAN", "program": "our DFT code", "energy_above_hull_meV_per_atom": 10, "magnetic_order": "antiferromagnetic"}, "notes_on_the_results": {"notes": ["The remaining notes are on the crystal's structure and ground state.", "Without a U, the gap in r²SCAN of a compound with moments on an open d shell can be several times too narrow."]}, "run_times": {"this_property": ["Our DFT code, r²SCAN single point with Bader charges (16 atoms, 128 k-points, spin-polarised): 38 s on 16 vCPUs (AMD EPYC)."]}}